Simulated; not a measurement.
{"formula": "Sn3I4Br2", "space_group": "P-3m1", "property": "effective masses", "method": {"name": "r²SCAN+rVV10 without spin–orbit coupling or phonons, as the bare bands' conductivity masses, averaged over each edge's carriers at 300 K", "program": "The DFT code and BoltzTraP2 26.3.1", "known_error": "We have no test on bands as narrow as its holes', whose masses depend strongly on the functional, and whose real carriers often hop as small polarons, while in our tests the electrons' masses of 12 semiconductors were 8% off HSE06's."}, "notes": ["A carrier's mass is the harmonic mean over directions.", "The distance to the next band is the least at one k-point, among the states within 0.1 eV of the edge.", "Spin–orbit coupling on its heavy atoms can change the masses markedly.", "Coordinates of k are in the reciprocal axes of the conventional cell.", "The remaining notes are on the crystal's structure and ground state.", "The gap of a halide in r²SCAN+rVV10 is typically 25 to 35% too narrow, by our tests.", "With spin–orbit coupling a gap in r²SCAN+rVV10 is usually too narrow, so it needn't be nearer the real one than the gap without."], "values": {"electron_mass_mₑ": 0.46, "electron_masses_by_direction_mₑ": {"in the ab plane": 0.31, "along c": 31}, "electron_density_of_states_mass_mₑ": 0.63, "effective_density_of_conduction_states_at_300_K_per_cm3": 1.3e+19, "conduction_bottom_at": "A", "distance_to_the_next_conduction_band_eV": 0.11, "hole_mass_mₑ": 3.3, "hole_masses_by_direction_mₑ": {"in the ab plane": 2.4, "along c": 14}, "hole_density_of_states_mass_mₑ": 6.7, "effective_density_of_valence_states_at_300_K_per_cm3": 4.3e+20, "valence_top_at": "near k = (0.07, 0.07, 0.49)", "distance_to_the_next_valence_band_eV": 0.38}, "structure": {"cell": {"a": 4.428, "c": 20.394}, "sites": [["Sn", "1a", 0, 0, 0], ["Sn", "2d", "1/3", "2/3", 0.3239], ["I", "2d", "1/3", "2/3", 0.0924], ["I", "2d", "1/3", "2/3", 0.5829], ["Br", "2c", 0, 0, 0.2469]], "relaxed_in": "r²SCAN+rVV10", "starting_structure": "a calculated one from the Open Quantum Materials Database"}, "ground_state": {"method": "r²SCAN+rVV10", "program": "dft", "energy_above_hull_meV_per_atom": 27, "magnetic_order": "none"}, "run_times": {"this_property": ["r²SCAN+rVV10 single point with band energies, 3 runs (9 atoms, 36 k-points): from 9 s (bands at 1 k-point) to 17 s (bands at 27 k-points) on 4 vCPUs (Intel Xeon), summing to 42 s.", "r²SCAN+rVV10 single point with band energies, 4 runs (9 atoms, 36 k-points): from 11 s (bands at 153 k-points) to 32 s (bands at 320 k-points) on 16 vCPUs (Intel Xeon), summing to 88 s.", "BoltzTraP2, band interpolation and Boltzmann transport (9 atoms, 4 bands, 443 irreducible k-points): 12 s on 4 vCPUs (AMD EPYC).", "Together these used 27 vCPU-minutes."]}}